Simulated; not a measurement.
{"formula": "CaAl2O4", "space_group": "P6_3", "property": "Seebeck coefficient against doping and temperature", "of": {"carriers": "electrons"}, "method": {"name": "Boltzmann equation at a constant relaxation time, on HSE06's bands with spin–orbit coupling, as our own script fitted them to its levels and r²SCAN's", "program": "The DFT code and BoltzTraP2 26.3.1", "known_error": "In our only tests with gaps over 1 eV in r²SCAN, on three oxides and TiCoSb, whose gaps reach 2.2 eV, it fell short of all 14 measured coefficients, typically by a third. Our checks add no k-points between the lines that a note describes, so a value can occasionally be off by several times what they show, above all where many bands cross near an edge, as in a supercell."}, "notes": ["Each mass is that of one parabolic band with as many electrons and the same conductivity or Seebeck coefficient.", "The values without an axis are for grains of all orientations side by side.", "While one sign of carrier conducts, the coefficient depends on how the relaxation time changes with energy, and not on its length. The second set of values has scattering in proportion to the density of states, which in doped crystals missed measurements by more, nearly always falling short, and sometimes had the wrong sign.", "The highest power factor is sought among the dopings of 10¹⁷ to 10²¹ per cm³ that give the coefficient the carriers' own sign, and leave the Fermi level within 0.5 eV of the gap.", "Doping only moves the Fermi level in the static crystal's bands, which is crude at 10²¹ per cm³. Phonon drag and polarons are left out, and whether the crystal can be so doped or so heated isn't calculated.", "The remaining notes are on the crystal's structure and ground state.", "A real form can lie above another if it is made at high pressure or temperature. DFT can also misrank two forms, as r²SCAN puts rutile above anatase, and hcp Co above bcc.", "The gap in r²SCAN is typically 20 to 30% too narrow, by our tests."], "caution": "Some of these results are doubtful; see the notes after them.", "structure": {"cell": {"a": 8.745, "c": 8.094}, "sites": [["Ca", "2a", 0, 0, 0], ["Ca", "2b", "1/3", "2/3", 0.0031], ["Ca", "2b", "1/3", "2/3", 0.5708], ["Al", "6c", 0.0207, 0.3392, 0.705], ["Al", "6c", 0.0278, 0.3419, 0.3118], ["O", "6c", 0.0984, 0.553, 0.787], ["O", "6c", 0.111, 0.2244, 0.8033], ["O", "6c", 0.1216, 0.3837, 0.5092], ["O", "6c", 0.2081, 0.7909, 0.1768]], "relaxed_in": "r²SCAN", "starting_structure": "a calculated one from the Materials Project"}, "values": {"net_doping_per_cm3": [1e+18, 1e+19, 1e+20, 1e+21], "seebeck_coefficient_microvolt_per_K": {"300 K": [-387, -198, -61, null], "600 K": [-478, -283, -113, null], "900 K": [-531, -335, -153, null]}, "seebeck_coefficient_with_scattering_by_density_of_states_microvolt_per_K": {"300 K": [-343, -158, -40, null], "600 K": [-431, -238, -79, null], "900 K": [-483, -287, -112, null]}, "seebeck_coefficient_by_axis_microvolt_per_K": {"a": {"300 K": [-387, -198, -62, null], "600 K": [-478, -283, -113, null], "900 K": [-531, -335, -153, null]}, "c": {"300 K": [-387, -198, -61, null], "600 K": [-477, -282, -113, null], "900 K": [-531, -334, -153, null]}}, "conductivity_over_relaxation_time_1e18_per_ohm_m_s": {"300 K": [0.063, 0.63, 6.1, null], "600 K": [0.062, 0.61, 6.0, null], "900 K": [0.06, 0.6, 5.9, null]}, "conductivity_over_relaxation_time_by_axis_1e18_per_ohm_m_s": {"a": {"300 K": [0.063, 0.63, 6.1, null], "600 K": [0.062, 0.62, 6.0, null], "900 K": [0.061, 0.6, 5.9, null]}, "c": {"300 K": [0.063, 0.63, 6.0, null], "600 K": [0.061, 0.61, 5.9, null], "900 K": [0.06, 0.6, 5.8, null]}}, "fermi_level_above_the_conduction_band_bottom_eV": {"300 K": [-0.05, 0.02, 0.17, null], "600 K": [-0.16, -0.03, 0.16, null], "900 K": [-0.29, -0.1, 0.14, null]}, "conductivity_mass_in_electron_masses": {"300 K": [0.45, 0.45, 0.47, null], "600 K": [0.46, 0.46, 0.47, null], "900 K": [0.47, 0.47, 0.48, null]}, "seebeck_mass_in_electron_masses": {"300 K": [0.44, 0.44, 0.45, null], "600 K": [0.44, 0.44, 0.45, null], "900 K": [0.45, 0.45, 0.45, null]}, "highest_power_factor_over_relaxation_time_1e10_W_per_m_K2_s": {"300 K": 2.8, "600 K": 7.7, "900 K": 14}, "doping_at_that_power_factor_per_cm3": {"300 K": 3e+19, "600 K": 7e+19, "900 K": 1e+20}, "seebeck_coefficient_at_that_power_factor_microvolt_per_K": {"300 K": -130, "600 K": -132, "900 K": -135}, "gap_of_these_bands_eV": 5.99}, "ground_state": {"method": "r²SCAN", "program": "dft", "energy_above_hull_meV_per_atom": 20, "magnetic_order": "none"}, "notes_on_the_results": {"notes": ["The bands are r²SCAN's, corrected by a fit to HSE06's own levels at 34 k-points. Near the edges the fit misses a point that is left out of it by about 1 meV, on average.", "The bands have a gap of 5.99 eV, against a gap of 4.97 eV in r²SCAN with spin–orbit coupling.", "Within 0.3 eV of their bottom, the conduction bands have minima at Γ (one valley).", "The sums count the calculated bands' states within 1.2 eV of the band edges, with BoltzTraP2's limit on the Fermi function's argument (fd._FD_XMAX) set to 60. For the second set, our script finds the mean squared velocity at each energy in bins of 0.005 meV, on up to eight randomly shifted k-meshes.", "BoltzTraP2 interpolated the bands from 121 k-points that symmetry leaves distinct, and misses further points near the edges by about 1 meV. The crystal's lattice planes lie up to 8.1 Å apart, so each k-point near a band edge was put on a line of 20 across the zone, at right angles to those planes. As a check, the sums were repeated with lines of half as many, and with a Fourier series that is smoother from one line to the next, each time with other random shifts. That changes the given tables of Seebeck coefficients and conductivities by 2% or less, with a coefficient's size taken as at least 86 μV/K and at most 500.", "A null Seebeck coefficient at one doping is where the Fermi level would lie over 0.5 eV beyond the gap, which wasn't calculated.", "The remaining notes are on the crystal's structure and ground state.", "The crystal lies 20 meV per atom above another structure of this formula, one from the Materials Project in space group P2_1/m."]}, "run_times": {"this_property": ["r²SCAN+SOC single point with band energies, 4 runs (42 atoms, 3×3×3 k-mesh): from 24 s (bands at 4 k-points) to 93 s (bands at 35 k-points) on 16 vCPUs (AMD EPYC), summing to 3.1 min.", "Gaussian-process model of a hybrid's correction to the bands, 3 runs: 1 to 2 s each on 4 vCPUs (AMD EPYC), summing to 5 s.", "HSE06+SOC single point with band energies, 5 runs (42 atoms, 2×2×2 k-mesh, bands at 6 k-points, light settings): 3.6 to 4.7 min each on 32 vCPUs (AMD EPYC), summing to 20 min.", "r²SCAN+SOC single point with band energies, 2 runs (42 atoms, 3×3×3 k-mesh, bands at 47 k-points): 5.1 to 7.3 min each on 16 vCPUs (Intel Xeon).", "BoltzTraP2, band interpolation and Boltzmann transport, 3 runs (42 atoms, 52 bands): from 47 s (121 irreducible k-points) to 52 s (76 irreducible k-points) on 4 vCPUs (AMD EPYC), summing to 2.5 min.", "BoltzTraP2, band interpolation and search for valleys (42 atoms, 52 bands, 33 irreducible k-points): 3 s on 4 vCPUs (AMD EPYC).", "Together these used 15 vCPU-hours."]}}